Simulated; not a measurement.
{"formula": "RbEu3F10", "space_group": "Fm-3m", "property": "orbital make-up of the electronic states", "method": {"name": "r²SCAN, with Löwdin's projections of the states", "program": "our DFT code", "known_error": "In our tests on 61 crystals, our DFT code and VASP agreed within 0.05 eV on a centre and 1 point on a share nine times in ten, but another choice of orbitals often changes a share by 10 to 60% of itself, and typically moves a centre by 0.1 eV, or by 0.3 for an early metal's d and 0.7 for a metal's p."}, "notes": ["Our DFT code projects the states on free atoms' orbitals, made orthogonal by Löwdin's method, and our own script averages over energy, so counts and shares are approximate.", "A shell's centre is the mean energy of the middle 80% of its filled states, over all its element's atoms, and its marks are the means around their 10% and 90% points. Its count includes its share of the bonds, so a formally empty shell has one too.", "What a shell has below the lowest energy that is counted, as in the 2s bands of N, O and F, is left out, so its count can be short.", "Energies are from the valence-band top, and states are counted down to −12 eV, or −17 for Rb 4p. A shell may have gaps between its marks, so its centre is a mean and needn't be a level. Weight in a distant band can pull a mark far out, and the centre too.", "The shares of the highest filled and the lowest empty state are means over any states that are degenerate with them. Those within 0.3 eV can differ, since a flatter band nearby can outweigh that state.", "The rest of the states lies in shells that aren't named, such as most elements' outer s, or in no orbital, as between the atoms. Most metals' empty p shells aren't projected on, so their neighbours' counts and shares take in part of that weight.", "The d shell of Eu is wide enough to take in part of the neighbours' states, so its weight in the filled states can be too high.", "These states are calculated without spin–orbit coupling, which would split Eu 4f and Rb 4p.", "The remaining notes are on the crystal's structure and ground state.", "r²SCAN puts Eu's filled 4f levels too high, which narrows the gap of a compound of divalent Eu or closes it, and its volume can be 5% too small. It also binds trivalent Eu too weakly, by about 0.6 eV for each Eu atom beyond its usual error, in our test against measurement.", "Beside the open 4f shell of trivalent Ce, Eu or Yb, the gap in r²SCAN usually opens at the 4f levels, and was 4 to 8 times too narrow in our tests on five oxides.", "r²SCAN can choose the wrong magnetic order, or give one to a crystal that really has none."], "caution": "The crystal's structure or ground state is in some doubt; see the notes after the results.", "structure": {"cell": {"a": 11.85}, "sites": [["Rb", "8c", 0.25, 0.25, 0.25], ["Eu", "24e", 0.2601, 0, 0], ["F", "32f", 0.3886, 0.3886, 0.3886], ["F", "48h", 0, 0.1652, 0.1652]], "relaxed_in": "r²SCAN", "starting_structure": "a measured one from the Crystallography Open Database"}, "values": {"filled_shells": {"Rb 4p": {"electrons_per_atom": 5.9, "centre_eV": -7.58, "lower_mark_eV": -7.6, "upper_mark_eV": -7.3}, "Eu 5d": {"electrons_per_atom": 0.9, "centre_eV": -3.26, "lower_mark_eV": -3.9, "upper_mark_eV": -2.2}, "Eu 4f": {"electrons_per_atom": 6.1, "centre_eV": -0.56, "lower_mark_eV": -1.8, "upper_mark_eV": 0.0}, "F 2p": {"electrons_per_atom": 5.5, "centre_eV": -2.45, "lower_mark_eV": -3.7, "upper_mark_eV": -1.4}}, "shares_within_0.3_eV_of_the_valence_band_top_percent": {"Eu 4f": 92, "F 2p": 6, "the rest": 1}, "shares_within_0.3_eV_of_the_conduction_band_bottom_percent": {"Eu 4f": 93, "F 2p": 5, "Eu 5d": 1, "the rest": 1}, "shares_of_the_highest_filled_state_percent": {"Eu 4f": 88, "F 2p": 10, "the rest": 1}, "shares_of_the_lowest_empty_state_percent": {"Eu 4f": 95, "F 2p": 3, "the rest": 1}, "other_spins_edge_below_the_valence_band_top_eV": 1.27, "other_spins_edge_above_the_conduction_band_bottom_eV": 3.76, "top_and_bottom_have_opposite_spins": false}, "ground_state": {"method": "r²SCAN", "program": "our DFT code", "energy_above_hull_meV_per_atom": 0, "magnetic_order": "ferromagnetic", "kind_of_order_is_decided_in_this_method": false}, "notes_on_the_results": {"notes": ["The highest energy at which Rb 4p holds most of the states is −7.52 eV, and the next band begins 3.35 eV above that.", "The remaining notes are on the crystal's structure and ground state.", "Its Eu has a moment of about 6 μB, which marks it as trivalent, or nearly so. The real trivalent ion has no moment in its ground state, since its orbital moment, which is left out here, cancels its spin. r²SCAN also puts its one empty majority-spin 4f level at or just above the Fermi level, which closes any real gap or makes it far too narrow.", "The magnetic order is undecided, since the lowest states are too close to rank with confidence."]}, "run_times": {"this_property": ["Our DFT code, r²SCAN single point with density of states (28 atoms, 5×5×5 k-mesh, 8×8×8 k-mesh for the density of states, spin-polarised): 71 s on 16 vCPUs (AMD EPYC)."]}}